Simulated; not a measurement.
{"formula": "LiO2", "space_group": "Pnnm", "property": "surface energy and band edges", "of": {"face": "(1 0 1)", "termination": "O, with Li at 0.28 Å beneath it as cut"}, "method": {"name": "r²SCAN on a slab, with HSE06 for the band edges that are marked so", "program": "dft", "known_error": "Magnets with a gap are untested, and on ten faces of other crystals ionisation energies were on average 0.8 eV too low in r²SCAN and 0.4 eV off in HSE06, and up to 1.7 and 1.1 too low."}, "notes": ["The slab was started in the crystal's magnetic order, and no other was tried at the face.", "The band edges are the crystal's own, and leave out the face's states in the gap.", "The cut breaks 16.9 Li–O (2.10 Å) bonds per nm², for the two new faces together.", "The slab's atoms weren't shaken in DFT, so any distortion that orders the orbitals at the face may have been missed. In our tests with a U on six faces whose ions have a choice of orbitals, shaking lowered two surface energies, by 12 and 23%.", "The slab is bare and stoichiometric. A learned potential (PET-OMat) chose its cut and starting positions, from which r²SCAN relaxed it, with its middle held. A reconstruction may have been missed.", "The remaining notes are on the crystal's structure and ground state.", "r²SCAN can choose the wrong magnetic order, or give one to a crystal that really has none."], "caution": "The crystal's structure or ground state is in some doubt; see the notes after the results.", "structure": {"cell": {"a": 4.052, "b": 4.835, "c": 2.741}, "sites": [["Li", "2a", 0, 0, 0], ["O", "4g", 0.1218, 0.4087, 0]], "relaxed_in": "r²SCAN", "starting_structure": "a calculated one from the Alexandria database", "slab": {"atoms": 60, "thickness_A": 22.7, "surface_cell": {"a": 4.89, "b": 4.84, "gamma": 90.0}}}, "values": {"surface_energy_J_per_m2": 0.26, "ionisation_energy_eV": 4.87, "electron_affinity_eV": 4.48, "ionisation_energy_hse06_eV": 6.09, "electron_affinity_hse06_eV": 3.84, "gap_at_face_eV": 0.08, "filled_surface_states_above_valence_top_eV": 0.31, "tensile_surface_stress_averaged_over_directions_N_per_m": 0.7, "outer_atoms_move_out_from_slab_middle_A": {"O": -0.02}}, "ground_state": {"method": "r²SCAN", "program": "dft", "energy_above_hull_meV_per_atom": 40, "magnetic_order": "antiferromagnetic"}, "notes_on_the_results": {"notes": ["The remaining notes are on the crystal's structure and ground state.", "In r²SCAN, a gap as narrow as this crystal's is often half the real one, or less."]}, "run_times": {"this_property": ["The learned potential PET-OMat, first guess at the structure, which DFT may not use (12 atoms): 13 s on 4 vCPUs (AMD EPYC).", "The learned potential PET-OMat, screening and relaxations of candidate slabs, 3 runs (at most 96 atoms): from 90 s (1 face) to 5.3 min (12 faces) on 16 vCPUs (AMD EPYC), summing to 9.1 min.", "r²SCAN relaxation in a fixed cell (36 atoms, 25 k-points, spin-polarised, cell with vacuum, 7 steps): 81 s on 4 vCPUs (Intel Xeon 6975P-C).", "r²SCAN single point (36 atoms, 36 k-points, spin-polarised, cell with vacuum): 34 s on 16 vCPUs (AMD EPYC).", "r²SCAN single point (12 atoms, 288 k-points, spin-polarised): 8 s on 4 vCPUs (Intel Xeon 6975P-C).", "r²SCAN relaxation in a fixed cell, 6 runs (spin-polarised, cell with vacuum): from 42 s (60 atoms, 25 k-points, 2 steps) to 97 s (72 atoms, 15 k-points, 4 steps) on 16 vCPUs (Intel Xeon), summing to 6.8 min.", "r²SCAN relaxation in a fixed cell (36 atoms, 25 k-points, spin-polarised, cell with vacuum, 6 steps): 1.7 min on 4 vCPUs (Intel Xeon 6975P-C).", "r²SCAN single point, 11 runs (spin-polarised): from 5 s (12 atoms, 312 k-points) to 70 s (72 atoms, 24 k-points, cell with vacuum) on 16 vCPUs, summing to 6.8 min.", "r²SCAN single point, 2 runs (spin-polarised): 22 s (12 atoms, 252 k-points) and 71 s (36 atoms, 36 k-points, cell with vacuum) on 4 vCPUs.", "r²SCAN single point with band energies, 4 runs (spin-polarised, cell with vacuum): from 85 s (60 atoms, 36 k-points, bands at 28 k-points) to 2.2 min (72 atoms, 24 k-points, bands at 29 k-points) on 16 vCPUs (Intel Xeon), summing to 7.7 min.", "r²SCAN single point with band energies, 2 runs (12 atoms, bands at 1 k-point, spin-polarised): 8 s (72 k-points) and 12 s (180 k-points) on 4 vCPUs (Intel Xeon).", "HSE06 single point, 5 runs (spin-polarised): from 11 s (12 atoms, 72 k-points) to 3.0 min (48 atoms, 8 k-points, cell with vacuum) on 16 vCPUs (Intel Xeon), summing to 10 min.", "Together these used 11 vCPU-hours.", "These runs were for 4 cuts of its faces together."]}}